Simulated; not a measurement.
{"formula": "YAu3Ga3", "space_group": "P2_1/m", "property": "Mössbauer parameters", "of": {"nucleus": "197Au"}, "method": {"name": "r²SCAN", "program": "dft", "known_error": "Those of linear gold(I) were 11 to 38% too small, and those of square-planar gold(III) up to 1.9 mm/s off, most of all where the measured one is near zero."}, "notes": ["Spin–orbit coupling is left out, which can move the gradients at and beside Au. In our tests it moved some heavy elements' by next to nothing, and Bi's in Bi₂Se₃ by over half.", "Where the asymmetry is near 1, the signs and Vzz's axis say little.", "The line was fitted to shifts from −1.47 to +2.45 mm/s, so one outside that range may be further off."], "caution": "Some of these results are doubtful; see the notes after them.", "structure": {"cell": {"a": 7.013, "b": 4.461, "c": 8.875, "beta": 107.64}, "sites": [["Y", "2e", 0.158, 0.25, 0.2934], ["Au", "2e", 0.0857, 0.25, 0.6203], ["Au", "2e", 0.6726, 0.25, 0.4373], ["Au", "2e", 0.741, 0.25, 0.9531], ["Ga", "2e", 0.1007, 0.25, 0.9131], ["Ga", "2e", 0.493, 0.25, 0.6626], ["Ga", "2e", 0.4981, 0.25, 0.1215]], "relaxed_in": "r²SCAN", "starting_structure": "a calculated one from the Alexandria database"}, "values": {"sites": {"Au1": {"isomer_shift_mm_per_s": null, "quadrupole_splitting_mm_per_s": 1.92, "Vzz_1e21_V_per_m2": 16.2, "asymmetry": 0.86, "Vzz_axis": "along b"}, "Au2": {"isomer_shift_mm_per_s": null, "quadrupole_splitting_mm_per_s": 1.46, "Vzz_1e21_V_per_m2": 13.4, "asymmetry": 0.42, "Vzz_axis": "towards a neighbouring Ga"}, "Au3": {"isomer_shift_mm_per_s": null, "quadrupole_splitting_mm_per_s": 0.25, "Vzz_1e21_V_per_m2": 2.3, "asymmetry": 0.22, "Vzz_axis": "towards a neighbouring Ga"}}}, "ground_state": {"method": "r²SCAN", "program": "dft", "energy_above_hull_meV_per_atom": 8, "magnetic_order": "none"}, "notes_on_the_results": {"notes": ["The parameters are for atoms at rest. Velocities are for the γ ray of 77.3 keV. The splitting has the sign of eQVzz, for the ground level's tabulated quadrupole moment Q of +547 mb (Stone, IAEA, INDC(NDS)-0833, 2021). A site's number counts its element's sites in the structure's order.", "At Au1 the isomer shift comes out as +3.13 mm/s.", "At Au2 the isomer shift comes out as +3.28 mm/s.", "At Au3 the isomer shift comes out as +3.83 mm/s.", "At Au3, a coarser mesh of k-points changes the quadrupole splitting by 0.04 mm/s.", "By Löwdin's projections in the DFT code, Au1's d orbitals hold 9.64 electrons, and dxy + dx²−y² − (dxz + dyz)/2 − dz² is −0.03, with z along the axis of Vzz; Au2's d orbitals hold 9.59 electrons, and dxy + dx²−y² − (dxz + dyz)/2 − dz² is −0.04, with z along the axis of Vzz; Au3's d orbitals hold 9.51 electrons, and dxy + dx²−y² − (dxz + dyz)/2 − dz² is −0.03, with z along the axis of Vzz. These counts move charge from anions to cations, so they compare only between sites with like neighbours, and to about 0.03 electron. A positive imbalance makes Vzz more positive, but uneven p orbitals, which aren't counted, often outweigh it.", "The isomer shift is against a source in Pt, from the density at the nucleus by a straight line that is fitted to the measured shifts of 12 sites. It misses those by nearly a fifth of their range, so the shift isn't given as a value."]}, "run_times": {"this_property": ["r²SCAN single point with electric field gradients (14 atoms, 700 k-points): 67 s on 16 vCPUs (Intel Xeon).", "r²SCAN single point with electric field gradients on a coarser k-mesh as a check (14 atoms, 336 k-points): 68 s on 4 vCPUs (Intel Xeon).", "r²SCAN single point (14 atoms, 336 k-points): 28 s on 16 vCPUs (AMD EPYC).", "Together these used 30 vCPU-minutes."]}}